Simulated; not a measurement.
{"property": "XPS core-level shifts at a defect", "host": "bixbyite Y₂O₃", "formula": "Y2O3", "space_group": "Ia-3", "defect": "Si on a site of Y next to Zr on a site of Y", "symbol": "Si_Y–Zr_Y(-2)", "charge": -2, "series": ["Core-level shifts of Si in bixbyite Y₂O₃", "Core-level shifts of the host's atoms around a guest on a site of Y next to Zr on a site of Y in bixbyite Y₂O₃"], "method": "Every value is calculated by DFT, and not measured, in the plane-wave PAW program VASP 6.6.1. The cell has 160 sites, on a lattice from r²SCAN in our DFT code, with one mean-value k-point, a cutoff of 410 eV and the PAW files O, Si_GW, Y_sv and Zr_sv. The start is the lowest state of this charge in an earlier search of many sites, shapes and spins, in r²SCAN and HSE06. Its relaxation is in the meta-GGA r²SCAN, as a closed shell. That state's bonds, charges and core levels are used to choose at most three atoms, within 5.5 Å of the defect. On that structure, r²SCAN, the screened hybrid HSE06 and the GGA PBEsol give each one's binding energy as the difference of two total energies (ΔSCF), without and with a whole core hole. Its electron leaves the cell, the valence electrons relax, and the atoms and the other core electrons are held. The hole has no spin, and there is no spin–orbit coupling. Such an energy holds a constant of the PAW file, so only its shift is given, from a reference in the same supercell. Our own code aligns each cell with the perfect one by its far atoms' core levels, and takes out the potential of a charged defect's images, as Kumagai and Oba's point charges (Phys. Rev. B 89, 195205) in the crystal's calculated static permittivity. Bader charges are from critic2, with the smooth valence density summed in the whole density's basins, so they can differ from all-electron ones. The warm-ups start from neutral atoms' density, which in a charged cell draws a harmless warning from VASP's mixer (BRMIX).", "definitions": "A positive shift is to a higher binding energy. It's that between two peaks of one sample, with one Fermi level, in the limit of few defects. A defect that moves the Fermi level also moves all the peaks together, which isn't counted. A charged defect's own potential is counted, with no screening by free carriers or by a nearby defect of the other sign. The initial-state part is from the Kohn–Sham core level in the ground state, and the screening part is the rest, which is negative where the electrons screen the hole better than at the reference. The final state is the one that an SCF with a closed shell reached, and there are no satellites, widths or intensities. Few atoms lie beside a dilute defect, so a shift doesn't show that its peak could be seen. A small v is a vacancy.", "lab_check": "This method missed its lab check, whose mark was a mean miss of 25%. On 36 shifts of a host's atom with one or two known bonds changed, r²SCAN's mean miss was 0.63 eV, or 56% of the measured shifts' mean size (59% in HSE06 and 52% in PBEsol). Of the 34 that were measured at 0.3 eV or more, it gave 33 the right sign and 1 almost no shift, but it gave the smaller shift of Si–H in silicon the wrong sign. All are lines of O, C, Si, Ge or As, so no metal's line was checked, and none was measured at a lone defect in a bulk crystal. They are of the same bond at a surface, at an interface or in a film, where its strain, screening and charge differ. Our shift was too large in 13 of the 14 where our defect was charged (mostly O–H), and too small in 15 of the 22 where it was neutral. On 6 shifts between two forms of a guest, mostly in heavily doped or implanted samples, r²SCAN's mean miss was 2.55 eV (89%), with every sign right. Most of that miss is from two shifts in SiO₂ between forms of opposite charge, which it made about 2.5 times too large.", "known_error": "In our tests in r²SCAN, a cell about twice as large moved 35 shifts at 16 charged defects by a mean 0.02 eV (1.5% of their mean size) and at most 0.08, and 12 shifts at 6 neutral ones by a mean 0.04 eV (6%) and at most 0.15, at a deep defect in silicon. A cutoff of 600 eV with harder PAW files for the light elements moved 20 shifts by a mean 0.01 eV (0.7%). Like atoms' core levels in the perfect cells differ by up to 0.04 eV, and mostly by under 0.01, so a shift of under 0.1 eV means little. Searching 61 defects again, with three times the random moves, found a lower state at 7 of their 183 stable charges (4%).", "notes": ["In our tests on a few gas molecules, the frozen core of this PAW file for Si made Si 2p shifts about 10% larger than all-electron ΔSCF's in PySCF with bonds to F or Cl, and about 20% with bonds to O."], "lines": [{"line": "Si 2p", "atom": "Si1", "which": "the defect's own Si", "neighbours_in_r²SCAN": "2 O at 1.77 to 1.81 Å", "Bader_charge_in_r²SCAN_e": 0.57, "against": "the line of Si_Y(+1) in the same crystal", "shift_eV": {"r²SCAN": -4.22, "HSE06": -4.22, "PBEsol": -3.7}, "agreement_between_methods": "The three methods agree on the sign. They span 0.52 eV, or 13% of their mean size.", "parts_in_r²SCAN_eV": {"initial_state": -3.09, "screening": -1.13}, "alignment_and_images_included_in_r²SCAN_eV": -0.64, "reference_sites_in_r²SCAN": [{"neighbours": "4 O at 1.69 Å", "Bader_charge_e": 3.16}]}, {"line": "Zr 3d", "atom": "Zr2", "which": "the defect's own Zr", "neighbours_in_r²SCAN": "6 O at 1.95 to 2.26 Å", "Bader_charge_in_r²SCAN_e": 2.59, "against": "the line of Zr_Y(+1) in the same crystal", "no_value": {"r²SCAN": "With the core hole, the electrons didn't pass our tests of convergence."}}, {"line": "O 1s", "atom": "O5", "which": "the O whose bonds the defect changes most, or one of several such, which is on or near a site of its own, 2.0 Å from the nearest part of the defect", "neighbours_in_r²SCAN": "1 Zr at 1.95 Å and 2 Y at 2.19 to 2.35 Å", "Bader_charge_in_r²SCAN_e": -1.35, "against": "the line of O in the perfect crystal", "shift_eV": {"r²SCAN": -1.12, "HSE06": -1.15, "PBEsol": -1.04}, "agreement_between_methods": "The three methods agree on the sign. They span 0.11 eV, or 10% of their mean size.", "parts_in_r²SCAN_eV": {"initial_state": -0.92, "screening": -0.2}, "alignment_and_images_included_in_r²SCAN_eV": -0.41, "reference_sites_in_r²SCAN": [{"neighbours": "4 Y at 2.25 to 2.33 Å", "Bader_charge_e": -1.47}]}], "structure_in_r²SCAN": {"shape": "One Si lies between the sites, with 2 O at 1.77 to 1.81 Å. One Zr lies on a 6-fold site of Y, with 6 O at 1.95 to 2.26 Å. A 6-fold site of Y is empty, 1.05 Å from the Si and 3.57 Å from the Zr. Those two atoms are 3.96 Å apart. The empty site of Y is of kind 2 of 2, which has 6 O at 2.25 to 2.33 Å in the perfect crystal. The site of Y that holds Zr is of kind 1 of 2, which has 6 O at 2.28 Å in the perfect crystal.", "largest_force_eV_per_Å": 0.03, "triplet_above_the_closed_shell_at_this_structure_and_k_point_eV": 0.87, "nearest_and_most_shifted_atoms": {"columns": "atom, x, y and z (Å from the defect's middle), Bader charge (e), and initial-state shift (eV; O 1s, Si 2p, Y 3d and Zr 3d) from its own site in the perfect crystal, or for one of the defect's own atoms from its reference", "rows": ["Si1 1.320 0.384 -0.646 +0.57 -3.09", "Zr2 -1.840 -0.203 1.664 +2.59 -1.32", "O3 2.161 0.728 -2.168 -1.59 +0.06", "O4 2.045 -1.147 -0.018 -1.58 +0.17", "O5 -0.736 1.363 1.297 -1.35 -0.92", "O6 -1.079 -1.721 0.501 -1.40 -0.58", "O7 -3.165 0.700 0.234 -1.45 -0.17", "O8 -0.496 -1.132 3.118 -1.45 -0.21", "O9 -3.289 -1.523 2.692 -1.46 -0.23", "O10 -2.898 1.239 3.053 -1.45 -0.40", "O11 -0.525 -1.732 -2.918 -1.42 -1.25", "O12 -1.036 1.599 -2.587 -1.44 -1.14", "Y13 3.482 2.416 -1.271 +2.12 -0.58", "Y14 3.434 -0.023 1.522 +2.07 -0.66", "Y15 0.965 2.723 1.570 +2.15 -0.62", "Y16 -1.687 2.306 -0.638 +2.20 -0.24", "Y17 -1.794 -0.167 -3.665 +2.20 -0.89", "O18 -0.751 3.675 3.050 -1.46 -0.65", "O19 -2.868 3.649 -2.230 -1.46 -0.66"]}, "references": {"Si_Y(+1)": "One Si lies 0.36 Å from a 6-fold site of Y, with 4 O at 1.69 Å. The site of Y that holds Si is of kind 2 of 2, which has 6 O at 2.25 to 2.33 Å in the perfect crystal.", "Zr_Y(+1)": "One Zr lies on a 6-fold site of Y, with 6 O at 2.11 to 2.21 Å. The site of Y that holds Zr is of kind 2 of 2, which has 6 O at 2.25 to 2.33 Å in the perfect crystal."}, "primitive_cell_Å": ["5.3045 5.3045 5.3045", "5.3045 -5.3045 -5.3045", "-5.3045 5.3045 -5.3045"], "supercell_matrix": [[-1, 1, 0], [0, -1, 1], [1, 2, 1]], "nearest_image_Å": 15}, "run_times": ["r²SCAN relaxation in VASP, with core levels and a triplet's single point, 3 runs (160 atoms): 1,080 to 1,963 s each on 16 vCPUs (AMD EPYC, Intel Xeon).", "r²SCAN relaxation of the perfect cell in VASP, with core levels and Bader charges (160 atoms): 566 s on 16 vCPUs (AMD EPYC).", "r²SCAN single point in VASP, and its Bader charges in critic2, 4 runs (160 atoms): 595 to 779 s each on 16 vCPUs (AMD EPYC, Intel Xeon).", "r²SCAN single points without a core hole and with each, in VASP, from a semilocal warm-up, 4 runs (160 atoms): 598 to 4,534 s each on 16 vCPUs (AMD EPYC, Intel Xeon).", "HSE06 single point without a core hole, in VASP, from a semilocal warm-up, 3 runs (160 atoms): 2,978 to 4,170 s each on 16 vCPUs (AMD EPYC, Intel Xeon).", "HSE06 single point with a core hole, in VASP, from a semilocal warm-up, 4 runs (160 atoms): 3,750 to 4,084 s each on 16 vCPUs (AMD EPYC, Intel Xeon).", "PBEsol single points without a core hole and with each, in VASP, from a semilocal warm-up, 3 runs (160 atoms): 494 to 1,308 s each on 16 vCPUs (AMD EPYC, Intel Xeon).", "PBEsol single point without a core hole, in VASP, from a semilocal warm-up (160 atoms): 256 s on 16 vCPUs (AMD EPYC)."]}